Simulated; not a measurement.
{"formula": "SrBi2InO6", "space_group": "R3", "property": "orbital make-up of the electronic states", "method": {"name": "r²SCAN, with Löwdin's projections of the states", "program": "our DFT code", "known_error": "In our tests on 61 crystals, our DFT code and VASP agreed within 0.05 eV on a centre and 1 point on a share nine times in ten, but another choice of orbitals often changes a share by 10 to 60% of itself, and typically moves a centre by 0.1 eV, or by 0.3 for an early metal's d and 0.7 for a metal's p."}, "notes": ["Our DFT code projects the states on free atoms' orbitals, made orthogonal by Löwdin's method, and our own script averages over energy, so counts and shares are approximate.", "A shell's centre is the mean energy of the middle 80% of its filled states, over all its element's atoms, and its marks are the means around their 10% and 90% points. Its count includes its share of the bonds, so a formally empty shell has one too.", "What a shell has below the lowest energy that is counted, as in the 2s bands of N, O and F, is left out, so its count can be short.", "Energies are from the Fermi level, and states are counted down to −12 eV, or −17 for Bi 6s and In 5s. A shell may have gaps between its marks, so its centre is a mean and needn't be a level. Weight in a distant band can pull a mark far out, and the centre too.", "Densities of states are of both spins, and are converged to about 5%, except beside narrow peaks and in dips. Those at the Fermi level are averaged over about 0.1 eV, so beside a steep edge they take in its tail.", "The rest of the states lies in shells that aren't named, such as most elements' outer s, or in no orbital, as between the atoms. Most metals' empty p shells aren't projected on, so their neighbours' counts and shares take in part of that weight.", "The empty d shell of Sr is projected on for the shares, and not for the counts.", "The d shell of Sr is wide enough to take in part of the neighbours' states, so its weight at the Fermi level can be too high.", "These states are calculated without spin–orbit coupling, which would split Bi 6p and In 5p.", "The remaining notes are on the crystal's structure and ground state.", "Without a U, r²SCAN can turn an insulating oxide or halide with moments into a metal.", "r²SCAN can give a metal moments that are too large, or that the real one lacks, and can choose the wrong order."], "caution": "The crystal's structure or ground state is in some doubt; see the notes after the results.", "structure": {"cell": {"a": 5.886, "c": 15.509}, "sites": [["Sr", "3a", 0, 0, 0], ["Bi", "3a", 0, 0, 0.2192], ["Bi", "3a", 0, 0, 0.7275], ["In", "3a", 0, 0, 0.5161], ["O", "9b", 0.0238, 0.3128, 0.1243], ["O", "9b", 0.0791, 0.7069, 0.2838]], "relaxed_in": "r²SCAN", "starting_structure": "a calculated one from the Alexandria database"}, "values": {"filled_shells": {"Bi 6s": {"electrons_per_atom": 1.6, "centre_eV": -9.12, "lower_mark_eV": -10.9, "upper_mark_eV": -1.1}, "Bi 6p": {"electrons_per_atom": 1.3, "centre_eV": -4.55, "lower_mark_eV": -5.6, "upper_mark_eV": -2.9}, "In 5s": {"electrons_per_atom": 0.6, "centre_eV": -5.81, "lower_mark_eV": -6.2, "upper_mark_eV": -4.8}, "In 5p": {"electrons_per_atom": 0.7, "centre_eV": -4.12, "lower_mark_eV": -5.7, "upper_mark_eV": -2.8}, "O 2p": {"electrons_per_atom": 5.0, "centre_eV": -3.2, "lower_mark_eV": -5.6, "upper_mark_eV": -1.7}}, "states_at_the_fermi_level_per_eV_per_atom": 0.15, "mean_states_per_eV_per_atom_in_ranges_from_the_fermi_level": {"−1.5 to 0 eV": 0.19, "−0.3 to 0 eV": 0.18, "0 to 0.3 eV": 0.25, "0 to 1.5 eV": 0.067}, "shares_at_the_fermi_level_percent": {"O 2p": 66, "Bi 6s": 23, "Bi 6p": 6, "Sr 4d": 1, "the rest": 4}, "states_at_the_fermi_level_per_eV_per_atom_of_its_element": {"Sr 4d": 0.02, "Bi 6s": 0.17, "Bi 6p": 0.041, "In 5s": 0.003, "In 5p": 0.007, "O 2p": 0.16}}, "ground_state": {"method": "r²SCAN", "program": "our DFT code", "energy_above_hull_meV_per_atom": 106, "magnetic_order": "ferromagnetic", "kind_of_order_is_decided_in_this_method": false}, "notes_on_the_results": {"notes": ["Within 1.5 eV of the Fermi level the density of states, per eV and atom and averaged over about 0.1 eV, is highest (0.38) at −1.05 eV. It stays above half of that from −1.28 to −0.83 eV. Within 1.5 eV of the Fermi level it is lowest (0.000) at the upper end of that range.", "The remaining notes are on the crystal's structure and ground state.", "The magnetic order is undecided, since no order with opposed spins was tried.", "By the formula's charges, its Bi has a partly filled s shell, so in the real crystal those ions may split into two valences, and have no moments. In our tests the lowest forms of BaBiO₃, SrBiO₃ and BiO₂ had two Bi sites and no moments."]}, "run_times": {"this_property": ["Our DFT code, r²SCAN single point with density of states, 2 runs (10 atoms, 8×8×8 k-mesh, 14×14×14 k-mesh for the density of states, spin-polarised): 1.7 min each on 16 vCPUs (AMD EPYC).", "Of these, the runs added for the analysis of the shells (methods run: r²SCAN) used 27 vCPU-minutes.", "Of these, the runs added for the analysis of the Fermi level (methods run: r²SCAN) used 27 vCPU-minutes.", "A calculation may also rest on runs that weren't added for it."]}}